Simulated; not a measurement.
{"formula": "Fe2O3", "space_group": "R-3c", "property": "barrier to an ion's migration", "of": {"ion": "Fe", "charge": 3, "mechanism": "vacancy", "path": "the easiest that leads in all three directions"}, "method": {"name": "r²SCAN+U (U = 2.5 eV on Fe) in a supercell, on paths from nudged elastic bands in the learned potential PET-OMat", "program": "The DFT code, with UPET 0.3.1 and ASE 3.30 for the paths"}, "notes": ["The barrier is the least energy, above the lowest form of one isolated vacancy, at which the hops that were found join into one network in three directions. The energy to make the vacancy, its binding to other defects, and zero-point motion are left out.", "The potential's own figures and the hops' lengths come from structures that the learned potential PET-OMat relaxed and DFT didn't. The potential was trained on PBE, and has no notion of charge.", "The limiting hop is that of DFT's path, and needn't be the one that sets the potential's own barrier.", "The search follows a limited number of forms and hops, and can miss a lower path.", "Fixed settings of the search for hops, unless a run says otherwise: BFGS relaxes the defect's forms to 0.015 eV/Å or for 150 steps, whichever comes first. Each hop is first relaxed halfway along, in up to 5 of the roomiest ways past the atoms in between. Only hops that may bear on a barrier, and a few more, get a band, by one of those ways. Another way gets one only if its middle lies below that band's top, so a lower way can be missed. A band starts with 5 to 9 images between its ends, and has springs of 1 eV/Å² and the improved tangent. FIRE moves it to 0.3 eV/Å or for 25 steps, and then, with its top image climbing and looser limits for the others, to 0.04 eV/Å or for 80 steps. A band that passes a resting place is split there. A top image that hasn't settled is then moved on its own, by BFGS. A hop is given up if its ends relax to other places, if over 0.12 eV/Å is left on its top image, or if an atom jumps over 2.2 Å between images. In a larger cell BFGS relaxes each form and saddle to 0.01 eV/Å or for 110 steps, with a saddle kept from moving along its band. Any band still running 120 minutes into the search is stopped, and so is any relaxation at 180 minutes.", "Fixed settings of DFT's correction of a hop: it takes up to 10 quasi-Newton steps, which start from the potential's force constants and move no atom over 0.2 Å. They end once the next is predicted to change the energy by under 0.02 eV, or 0.06 after the last that is allowed, and that change is added. A saddle whose first forces reach 0.15 eV/Å (rms) is also tested by a step off it, if any step is left.", "The remaining notes are on the crystal's structure and ground state.", "In our tests on oxides, the gap in r²SCAN with a U missed measured ones by 0.5 eV on average, and was about as often too wide as too narrow.", "r²SCAN+U can choose the wrong magnetic order, or give one to a crystal that really has none."], "caution": "Some of these results are doubtful; see the notes after them.", "structure": {"cell": {"a": 5.048, "c": 13.785}, "sites": [["Fe", "12c", 0, 0, 0.145], ["O", "18e", 0.3055, 0, 0.25]], "relaxed_in": "r²SCAN+U (U = 2.5 eV on Fe)", "starting_structure": "a measured one from the Crystallography Open Database"}, "values": {"barrier_in_all_three_directions_eV": 1.54, "hops_calculated_in_DFT": [{"between": "the plain vacancy and the split vacancy", "length_Å": 1.98, "direction": "along c", "saddle_above_the_lowest_form_eV": 1.25}, {"between": "the plain vacancy and the plain vacancy", "length_Å": 3.37, "saddle_above_the_lowest_form_eV": 1.54}, {"between": "the plain vacancy and the plain vacancy", "length_Å": 2.98, "saddle_above_the_lowest_form_eV": 1.75}], "energy_above_the_lowest_form_eV": {"the plain vacancy": 0.0, "the split vacancy": 0.15}, "neighbours_of_the_moving_ion": {"at_the_limiting_saddle": "3 O at 1.75 to 1.93 Å", "nearest_other_atom_there": "O at 2.17 Å", "nearest_O_there_had_they_not_moved": "1.50 to 1.91 Å", "nearest_O_when_it_is_on_its_lattice_site": "6 at 1.95 to 2.12 Å"}, "by_the_learned_potential_alone": {"barrier_in_all_three_directions_without_size_correction_eV": 1.86, "energies_along_the_limiting_hop_without_size_correction_eV": [0.35, 0.69, 1.45, 1.86, 1.77, 1.87, 1.36, 0.52, 0.36], "limiting_hop_bows_by_Å": 0.5}}, "ground_state": {"method": "r²SCAN+U", "program": "dft", "energy_above_hull_meV_per_atom": 0, "magnetic_order": "antiferromagnetic"}, "notes_on_the_results": {"notes": ["The supercell has 80 atoms and repeats every 10.1 Å, with the crystal's lattice held. The vacancy is made by removing Fe³⁺, against a uniform background charge, so no polaron goes with it. A real vacancy may take a lower charge than that.", "As the potential relaxes it in this supercell, without DFT, the vacancy is split, with one Fe between two empty sites that lie 4.00 Å apart (that Fe has 6 O at 2.03 Å and 6 Fe at 2.97 Å). It is 0.34 eV higher on a single site.", "The potential's figures are counted from its own lowest form, which it puts 0.35 eV below the one that is lowest in r²SCAN+U.", "The barrier isn't corrected for the strain between the defect and its periodic copies, which is often worth 0.1 eV. The potential's correction, from a cell of 320 atoms (14.8 Å), wasn't applied, since the potential misses r²SCAN+U's energy for a form or saddle here by over 0.2 eV. By a sum over point charges, the charge's interaction with its copies makes the barrier too high by about 1.6 eV divided by the static permittivity, which wasn't calculated.", "In the potential, and before any correction for the cell's size, the limiting hop has a resting place on the way, 0.10 eV below the saddle.", "The supercell's net moment is 5.0 μB with the vacancy at rest, and 5.0 at the saddle, where the moving Fe has 3.6. Each was started from one pattern of spins, and other states of the spins or orbitals, which weren't searched, could shift the barrier. Hops that differ only in the spins of their two sites count as one, so another of them may be lower.", "On the potential's vacancy and saddle, r²SCAN+U found forces of 0.20 eV/Å (rms). Relaxing them in r²SCAN+U moved atoms by up to 0.27 Å. That took 1 step for the vacancy and 4 steps for the saddle.", "Of 11 candidate hops, the potential has a finished band for 9. With no correction for the cell's size, it has the limiting hop's top at 1.87 eV. The lowest hops that this calculation left to the potential are one from the split vacancy to the split vacancy, in which 3 atoms move, but not in step, by 2.90, 1.98 and 1.98 Å, with its top at 1.89 eV; one from the plain vacancy to the plain vacancy, of 2.90 Å along c, at 2.36 eV; one from the plain vacancy to the split vacancy, in which 2 atoms move, but not in step, by 2.90 and 1.98 Å, at 2.42 eV. Those with no finished band include one from the split vacancy to the split vacancy, in which 3 atoms move, by 2.98, 2.02 and 1.98 Å, whose roughly relaxed middle lies at 2.47 eV.", "The easiest path takes 1.54 eV, by a calculation that rests partly on structures which only the potential relaxed.", "For such a defect a potential can be much farther from DFT than for a simple ion in a salt. To the potential this lattice is squeezed, with a mean pressure of 9.6 GPa, which can shift its own values. PET-OMat learned the oxides and fluorides of Fe with a Hubbard U. PET-OMat takes no spins as input, and learned mostly from parallel ones.", "In the supercell the potential has 1.87 eV for the saddle that limits its own easiest path, and on the same structures, with no atom moved, a second potential, MACE-MPA-0, has 1.49 eV."]}, "run_times": {"this_property": ["The learned potential PET-OMat, relaxations and nudged elastic bands for a vacancy's hops, then single points of the smaller cell in MACE-MPA-0 (79 atoms, at least 9 paths, minima and saddles relaxed again with 319 atoms): 16 min on 16 vCPUs (AMD EPYC).", "The learned potential PET-OMat, finite-difference Hessian to precondition DFT's steps, 5 runs (79 atoms): 45 to 80 s each on 4 vCPUs, summing to 5.2 min.", "r²SCAN+U single point, 18 runs (79 atoms, 1 k-point, spin-polarised, charged cell): 30 s to 1.9 min each on 4 vCPUs, summing to 15 min.", "Together these used 5.6 vCPU-hours."]}}